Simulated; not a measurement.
{"formula": "LiAu2Zn2", "space_group": "C2/m", "property": "Mössbauer parameters", "of": {"nucleus": "197Au"}, "method": {"name": "r²SCAN", "program": "dft", "known_error": "Those of linear gold(I) were 11 to 38% too small, and those of square-planar gold(III) up to 1.9 mm/s off, most of all where the measured one is near zero."}, "notes": ["Spin–orbit coupling is left out, which can move the gradients at and beside Au. In our tests it moved some heavy elements' by next to nothing, and Bi's in Bi₂Se₃ by over half.", "The line was fitted to shifts from −1.47 to +2.45 mm/s, so one outside that range may be further off."], "structure": {"cell": {"a": 8.743, "b": 3.922, "c": 6.136, "beta": 134.09}, "sites": [["Li", "2a", 0, 0, 0], ["Au", "4i", 0.2196, 0, 0.6407], ["Zn", "4i", 0.4111, 0, 0.2155]], "relaxed_in": "r²SCAN", "starting_structure": "a calculated one from the Alexandria database"}, "values": {"sites": {"Au": {"isomer_shift_mm_per_s": null, "quadrupole_splitting_mm_per_s": -0.93, "Vzz_1e21_V_per_m2": -8.8, "asymmetry": 0.04, "Vzz_axis": "at 55° to its shortest bond (to Zn)"}}}, "ground_state": {"method": "r²SCAN", "program": "dft", "energy_above_hull_meV_per_atom": 4, "magnetic_order": "none"}, "notes_on_the_results": {"notes": ["The parameters are for atoms at rest. Velocities are for the γ ray of 77.3 keV. The splitting has the sign of eQVzz, for the ground level's tabulated quadrupole moment Q of +547 mb (Stone, IAEA, INDC(NDS)-0833, 2021).", "At Au the isomer shift comes out as +2.80 mm/s.", "By Löwdin's projections in the DFT code, Au's d orbitals hold 9.79 electrons, and dxy + dx²−y² − (dxz + dyz)/2 − dz² is +0.02, with z along the axis of Vzz. These counts move charge from anions to cations, so they compare only between sites with like neighbours, and to about 0.03 electron. A positive imbalance makes Vzz more positive, but uneven p orbitals, which aren't counted, often outweigh it.", "The isomer shift is against a source in Pt, from the density at the nucleus by a straight line that is fitted to the measured shifts of 12 sites. It misses those by nearly a fifth of their range, so the shift isn't given as a value."]}, "run_times": {"this_property": ["r²SCAN single point with electric field gradients (5 atoms, 5,324 k-points): 1.7 min on 4 vCPUs (Intel Xeon).", "r²SCAN single point with electric field gradients on a coarser k-mesh as a check (5 atoms, 2,592 k-points): 55 s on 4 vCPUs (Intel Xeon).", "r²SCAN single point (5 atoms, 1,215 k-points): 53 s on 4 vCPUs (Intel Xeon).", "Together these used 14 vCPU-minutes."]}}